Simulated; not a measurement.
{"formula": "MgSe2", "space_group": "Pa-3", "property": "point defect", "of": {"defect": "Br on Se's site"}, "method": {"name": "HSE06 supercell at one k-point, with the atoms held where r²SCAN left them after a search in PBEsol, and corrected for its size", "program": "VASP 6.6.1, with our DFT code for the band gap and the permittivities, and pydefect 0.10.1 for the correction"}, "notes": ["Charges from +1 to −1 were calculated, in a supercell of 48 atoms whose images lie 11.2 Å apart. There, at one mean-value k-point, away from Γ, VASP relaxed eleven defect structures with PBEsol, and then, with r²SCAN, the best at each charge that the defect held. A relaxation stops, often at its first step in the second functional, once it is predicted to gain under 4 meV more in the first or 8 meV in the second, and that gain is counted. One that runs out of steps may have up to 50 meV left. The size correction (after Kumagai and Oba) uses a static permittivity of 10.1.", "Only the nearest neighbours are listed, so longer bonds may be left out.", "The remaining notes are on the crystal's structure and ground state.", "The gap in r²SCAN is typically 20 to 30% too narrow, by our tests."], "caution": "Some of these results are doubtful; see the notes after them.", "values": {"host_band_gap_eV": 2.64, "stable_charges": [1, 0, -1], "transition_levels": [{"charges": "+1/0", "above_valence_band_eV": 0.54, "below_conduction_band_eV": 2.09}, {"charges": "0/-1", "above_valence_band_eV": 1.36, "below_conduction_band_eV": 1.28}]}, "structure": {"cell": {"a": 6.473}, "sites": [["Mg", "4a", 0, 0, 0], ["Se", "8c", 0.394, 0.394, 0.394]], "relaxed_in": "r²SCAN", "starting_structure": "a calculated one from the Materials Project"}, "ground_state": {"method": "r²SCAN", "program": "our DFT code", "energy_above_hull_meV_per_atom": 0, "magnetic_order": "none"}, "notes_on_the_results": {"notes": ["VASP then ran HSE06 on three of the defect's structures and on the perfect cell, with the atoms held. Those are the states that were stable in r²SCAN or might become so, and the hybrid hasn't tested any other charge. The valence-band top is the perfect cell's highest level, moved by r²SCAN's step from its k-point to the true top, and the gap of 2.6 eV is HSE06's by our DFT code.", "As the Fermi level rises through the gap, the defect's charge goes from +1 to 0, then −1. (+1/0) lies 0.54 eV above the valence-band top and 2.09 eV below the conduction-band bottom. (0/−1) lies 1.36 eV above the valence-band top and 1.28 eV below the conduction-band bottom.", "Counting from the valence-band top, the study from r²SCAN's energies, in the same gap, has (+1/0) at 0.48 eV; (0/−1) at 1.38 eV.", "At a charge of +1, it has 1 Se at 2.46 Å and 3 Mg at 2.92 Å, where Se had 1 Se at 2.38 Å and 3 Mg at 2.73 Å. At a charge of 0, with one unpaired electron and 67% of the atoms' spin on one Se, it has 3 Mg at 2.74 Å and 1 Se at 2.93 Å, where Se had 1 Se at 2.38 Å and 3 Mg at 2.73 Å. At a charge of −1, it has 3 Mg at 2.66 Å, where Se had 1 Se at 2.38 Å and 3 Mg at 2.73 Å (of which 1 Se is now 3.25 Å away), and lies 0.5 Å off the site.", "HSE06 often makes so wide a gap too narrow, by a few tenths of an eV or, in the widest, by over 2 eV, so levels may lie further from one edge or both than is given, and one just inside the true gap may be missed."], "on_the_method": {"known_error": "Twenty donors' levels were 0.13 eV from measured ones on average, but the eight deeper than 0.1 eV were 0.3 off and the worst 1.2."}}, "run_times": {"this_property": ["Our DFT code, r²SCAN single point (12 atoms, 32 k-points): 5 s on 4 vCPUs (AMD EPYC).", "Our DFT code, HSE06 single point with band energies (12 atoms, 32 k-points, bands at 2 k-points): 33 s on 16 vCPUs (AMD EPYC).", "Our DFT code, r²SCAN single point with band energies (12 atoms, 5×5×5 k-mesh, bands at 4 k-points): 9 s on 4 vCPUs (AMD EPYC).", "Our DFT code, r²SCAN DFPT Γ-point phonons, permittivity and Born charges with their ground state (12 atoms, 54 k-points, further k-points of its own for the field's response): 22 s on 16 vCPUs (AMD EPYC).", "pydefect, finite-size charge corrections, 12 runs: 2 to 4 s each on 4 vCPUs (AMD EPYC), summing to 32 s.", "Its runs, timed or not, include those on the perfect crystal, and the semilocal search for the defect's structures."]}}